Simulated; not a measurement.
{"formula": "MgGeN2", "space_group": "Cm", "property": "point defect", "of": {"defect": "interstitial Ge"}, "method": {"name": "r²SCAN supercell at one k-point, searched from several starting structures in PBEsol, relaxed in VASP, given its energies by single points in our DFT code, corrected for its size, and set against HSE06's band edges", "program": "VASP 6.6.1 for the supercells' structures, with our DFT code for their energies, our DFT code for the band edges and the permittivity, and pydefect 0.10.1 for the correction", "known_error": "This sort of defect wasn't checked systematically, but donors' levels deeper than 0.1 eV were 0.4 eV from measured ones on average, and anion vacancies' 0.6 eV; formation energies were 0.5 eV off for Schottky and Frenkel pairs, nearly all in halides, and a like calculation of neutral oxygen vacancies was 0.8 eV off. All those tests but the oxygen vacancies' had VASP's energies for the supercells, and not our DFT code's. The cells weren't relaxed again in our DFT code, which would usually change the energies only slightly."}, "notes": ["Charges from +4 to 0 were calculated, in a supercell of 80 atoms whose images lie 10.5 Å apart. There, at one mean-value k-point, away from Γ, VASP relaxed 35 defect structures with PBEsol, and then, with r²SCAN, the best at each charge that the defect held. A relaxation stops, often at its first step in the second functional, once it is predicted to gain under 4 meV more in the first or 8 meV in the second, and that gain is counted. One that runs out of steps may have up to 50 meV left. The size correction (after Kumagai and Oba) uses a static permittivity of 7.8 to 10.1 by axis.", "The remaining notes are on the crystal's structure and ground state.", "The gap in r²SCAN is typically 20 to 30% too narrow, by our tests."], "caution": "Some of these results are doubtful; see the notes after them.", "structure": {"cell": {"a": 10.547, "b": 3.149, "c": 5.738, "beta": 98.56}, "sites": [["Mg", "2a", 0, 0, 0], ["Mg", "2a", 0.2491, 0, 0.7536], ["Ge", "2a", 0.4955, 0, 0.5144], ["Ge", "2a", 0.7463, 0, 0.2661], ["N", "2a", 0.2004, 0, 0.0944], ["N", "2a", 0.4428, 0, 0.7956], ["N", "2a", 0.6728, 0, 0.5405], ["N", "2a", 0.9296, 0, 0.3325]], "relaxed_in": "r²SCAN", "starting_structure": "a calculated one from the Alexandria database"}, "values": {"host_band_gap_eV": 2.76, "stable_charges": [4, 2, 0], "further_charges_may_be_stable": true, "transition_levels": [{"charges": "+4/+2", "above_valence_band_eV": 0.9, "below_conduction_band_eV": 1.86}, {"charges": "+2/0", "above_valence_band_eV": 1.9, "below_conduction_band_eV": 0.86}], "formation_energy_with_fermi_level_at_valence_band_top_eV": {"+4": 1.25, "+3": 2.49, "+2": 3.05, "+1": 5.03, "0": 6.85}, "formation_energy_with_fermi_level_in_mid_gap_eV": 5.81, "growth_for_these_energies": {"chemical_potentials_from_elements_at_0_K_eV": {"Ge": 0.0}, "in_equilibrium_with": ["elemental Ge", "solid Mg₃N₂ from the Materials Project"]}}, "ground_state": {"method": "r²SCAN", "program": "our DFT code", "energy_above_hull_meV_per_atom": 99, "magnetic_order": "none"}, "notes_on_the_results": {"notes": ["Aligned by the mean electrostatic potential, HSE06's valence-band top lies 0.62 eV below r²SCAN's, and its conduction-band bottom 0.19 eV above r²SCAN's, whose gap is 1.94 eV with the supercell's settings. Unless it is said below, a deep level stays put while those edges move, so its depth changes by that edge's shift.", "The formation energies and levels are from single points in our DFT code with r²SCAN, at the same k-point, on the structures that VASP relaxed: the perfect cell's and the defect's at charges of +4, +3, +2, +1 and 0. The elements' energies are our DFT code's too, as the chemical potentials are. The structures, the spins, the orbitals that decide which states count and the relaxation that follows a capture are VASP's. So are r²SCAN's own gap and band edges above.", "The level (+4/+2) takes more than one electron at once (negative U), and there the charge +3 lies 0.34 eV higher. The level (+2/0) takes more than one electron at once, but there the charge +1 lies 0.08 eV higher, so near that a negative U isn't shown.", "At a charge of +2, it has 2 N at 1.87 to 1.97 Å, and one Mg atom has moved 1.8 Å away from it. At a charge of +4, it has 4 N at 1.83 to 2.02 Å, and one Mg atom has moved 2.4 Å away from it. At a charge of 0, it has 2 N at 1.87 to 2.14 Å and 1 Ge at 2.19 Å, and one N atom has moved 1.1 Å away from it.", "By these energies the crystal can't form from N₂ at 1000 K and 1 bar (−1.03 eV for N), so the growth that needs the least of that gas is taken, whether or not it is the best.", "At a charge of +4 the defect can capture an electron from the conduction-band bottom, which frees 1.52 eV. Its luminescence isn't settled, since the runs of the two charges have the added atom or a neighbour in quite different places, which may be other forms, or only other sites of the same kind, so these numbers are only for information. The atoms then move, and give 0.54 eV to phonons, so the emission peaks at 0.98 eV. Of that relaxation, 0.24 eV is the correction for the cell's size, mostly for the ions' polarisation beyond it. The motion and its forces are only those within the cell. By the forces that set off that motion, the phonons' mean energy is 32 meV, and so the Huang–Rhys factor is 17. That makes the band 0.31 eV wide at half its height in the cold, and 0.42 eV at 300 K. The two states' parabolas cross 0.45 eV up, which is the classical barrier to capture without light. Any error in HSE06's gap passes into these energies. This capture is at the level (+4/+3), 1.24 eV above the valence-band top and 1.52 eV below the conduction-band bottom. That isn't among the levels above, since the state at a charge of +3 misses being stable by 0.34 eV where it comes nearest. In that state, with one unpaired electron and 50% of the atoms' spin on one Ge and one N, it has 3 N at 1.83 to 2.17 Å, and one Mg atom has moved 2.0 Å away from it. The atoms' path between the two charges isn't known, so the phonons' energy, the Huang–Rhys factor and the barrier can't be trusted. In our tests in GaN, this method's emission peaks were 0.15 to 0.9 eV too low.", "No run was made at a negative charge, since the search stops where PBEsol shows no level of the defect's own for more electrons, so such a state isn't ruled out. At charges of +4, +2 and 0, eleven of the structures began with this Ge exchanged with a nearby Mg. Low-lying results were relaxed at neighbouring charges too. The promising ones were relaxed with r²SCAN too, and were to count only where they lay over 0.05 eV below the best other structure. In VASP's runs with r²SCAN, those led to a lower structure than the rest of the search did, by 1.78 eV at +4, 1.21 eV at +3, 0.82 eV at +2 and 0.29 eV at +1. At +4, +3, +2 and +1 this Ge has taken the place of one Mg, and lies 0.13 to 1.04 Å from that site. So the defect is there really Ge on Mg's site, with an interstitial Mg 2.46 to 2.74 Å away. At +4 that Mg has 4 N at 1.94 to 2.02 Å. No barrier between the forms was calculated, so a higher one may persist, with other levels. Not every stable charge has that form, and a level between two forms holds only in equilibrium, since the atoms have to change places. Once this Ge has the site of one Mg, and that atom lies about 3.4 Å away or more, the two are taken as separate defects, and aren't counted here. Those may together cost less.", "Where this defect's charge is +3 or +2, an atom has left its site, or a carrier lies some way off, so the defect has no clear centre. The size correction's point charge is then put at whichever of several places, among the defect's parts, makes the correction largest. One point charge describes so extended a defect only roughly, so those energies and their levels are less sure.", "The size correction reaches 4.1 eV, so the energy at a charge of +4 and +3 is less sure. Each charge's spin was chosen at a k-point that splits degenerate levels, and in PBEsol unless another came close there, so a higher one may be the true one. Only its likeliest places were calculated, so a lower one may have been missed. Only the nearest neighbours are listed, so longer bonds may be left out. HSE06 often makes so wide a gap too narrow, by a few tenths of an eV or, in the widest, by over 2 eV, so levels may lie further from one edge or both than is given, and one just inside the true gap may be missed. The edges' error also passes into the formation energies of charged states, and of those with a shallow or localised carrier.", "The remaining notes are on the crystal's structure and ground state.", "The crystal lies 99 meV per atom above another structure of this formula, one from the Materials Project in space group Pna2_1."]}, "run_times": {"this_property": ["Our DFT code, r²SCAN single point (8 atoms, 96 k-points): 9 s on 4 vCPUs (Intel Xeon).", "Our DFT code, HSE06 single point with band energies (8 atoms, 96 k-points, bands at 2 k-points): 14 min on 16 vCPUs (Intel Xeon).", "Our DFT code, r²SCAN single point with band energies (8 atoms, 225 k-points, bands at 4 k-points): 12 s on 4 vCPUs (Intel Xeon).", "Our DFT code, r²SCAN DFPT Γ-point phonons, permittivity and Born charges with their ground state (8 atoms, 160 k-points, further k-points of its own for the field's response): 42 s on 16 vCPUs (Intel Xeon).", "pydefect, finite-size charge corrections, 34 runs: 2 to 6 s each on 4 vCPUs, summing to 89 s.", "Our DFT code, r²SCAN single point, 6 runs (1 k-point): from 21 s (81 atoms, charged cell) to 83 s (81 atoms, spin-polarised, charged cell) on 4 vCPUs (Intel Xeon), summing to 4.8 min.", "Its runs, timed or not, include those on the perfect crystal, and any on an element, but not those behind its hull of competing phases."]}}